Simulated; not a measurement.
{"formula": "Ca2Fe2O5", "space_group": "Pnma", "property": "vacancy", "of": {"defect": "Ca vacancy", "charge": 0}, "method": {"name": "r²SCAN+U (U = 2.5 eV on Fe) supercell, relaxed in a fixed cell", "program": "dft", "known_error": ""}, "notes": ["It is in an antiferromagnetic supercell of 144 atoms that repeats every 11.2 Å.", "In the compound the chemical potential of Ca is at most its element's, and wherever it is lower, the vacancy costs less by as much.", "Only the neutral defect was calculated, though in a crystal with a gap a charged one may cost less.", "The remaining notes are on the crystal's structure and ground state.", "In our tests on oxides, the gap in r²SCAN with a U missed measured ones by 0.5 eV on average, and was about as often too wide as too narrow.", "r²SCAN+U can choose the wrong magnetic order, or give one to a crystal that really has none."], "values": {"formation_energy_with_its_atom_put_in_its_element_eV": 7.56, "element_as": "fcc Ca (space group Fm-3m)", "change_of_net_moment_muB": null}, "structure": {"cell": {"a": 5.449, "b": 14.69, "c": 5.594}, "sites": [["Ca", "8d", 0.0282, 0.1083, 0.4785], ["Fe", "4a", 0, 0, 0], ["Fe", "4c", 0.054, 0.25, 0.9361], ["O", "4c", 0.4002, 0.25, 0.8723], ["O", "8d", 0.0299, 0.6406, 0.9229], ["O", "8d", 0.2285, 0.5179, 0.2714]], "relaxed_in": "r²SCAN+U (U = 2.5 eV on Fe)", "starting_structure": "a measured one from the Crystallography Open Database"}, "ground_state": {"method": "r²SCAN+U", "program": "dft", "energy_above_hull_meV_per_atom": 0, "magnetic_order": "antiferromagnetic"}, "notes_on_the_results": {"notes": ["Relaxing moves the nearest atoms: 6 O by 0.05 to 0.38 Å outwards. The only distance that shortens by 0.4 Å or more, to under 3.6 Å, is Ca–O, from 3.09 to 2.59 Å.", "It has a net moment of 0.53 μB. This cell's electrons don't divide between the spins in whole numbers, as a lone defect's would, so its moment is unsure. The crystal's gap in r²SCAN+U is 2.21 eV, and the vacancy leaves 1.0 empty states in it, about 0.4 eV above the valence band, and 2.0 empty states in it, about 1.9 eV above the valence band, and 1.0 holes in the valence band or near it. Further empty levels lie down to about 0.2 eV under the conduction band. Electrons or holes crowd the band of so small a cell, and an estimate of that, 0.25 eV, has been taken off the energy. Even so, the vacancy's energy can lie 0.5 eV from a lone one's.", "If Ca's charge in the crystal is +2, as was assumed, its vacancy leaves two holes. A U can hold them on single atoms, so relaxations were started with them on chosen atoms, and with none chosen. In the lowest, they go partly to 1 Fe at 6.4 Å from the empty site. The moment within that atom's sphere is 3.3 μB, against 3.9 in the crystal. Of the three starts, one ended in that state. The start on 1 Fe at 3.0 Å and 1 Fe at 3.3 Å ended with them partly on 1 Fe at 6.1 Å, at about the same energy. The start on 1 Fe at 3.0 Å and 1 Fe at 5.8 Å ended with them partly on 1 Fe at 3.0 Å, 0.15 eV higher. No start put a lone hole on a single anion. Other placements may be lower.", "A learned potential (PET-OMat) gave DFT its first guess, and found no other low minimum by pushing the atoms around this vacancy. Two further starting structures for DFT had a new bond between two of the vacancy's anions. Those gave no clearly lower form. Also relaxed: the same site from a starting structure with bonded anions, 0.15 eV higher (its largest move is O's 0.40 Å and its shortest new contact is Ca–O at 2.58 Å)."]}, "run_times": {"this_property": ["Choice of a supercell: 2 s on 16 vCPUs (AMD EPYC).", "The learned potential PET-OMat, relaxations of a supercell with a vacancy (143 atoms, 1 defect position): 67 s on 16 vCPUs (Intel Xeon).", "r²SCAN+U relaxation in a fixed cell, 10 runs (4 k-points, spin-polarised): from 2.2 min (144 atoms, 5 steps) to 7.7 min (143 atoms, 18 steps) on 16 vCPUs (AMD EPYC), summing to 51 min.", "r²SCAN+U single point, 4 runs (spin-polarised): from 8 s (36 atoms, 16 k-points) to 9.7 min (143 atoms, 12 k-points) on 16 vCPUs, summing to 14 min.", "Together these used 18 vCPU-hours.", "Its runs, timed or not, include those on the perfect crystal, but not any shared ones behind its element's energy."]}}